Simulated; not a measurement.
{"formula": "TlGaSnSe3", "space_group": "Cmcm", "property": "plasma frequency and Fermi velocity", "method": {"name": "r²SCAN+rVV10", "program": "The DFT code and BoltzTraP2 26.3.1", "known_error": "In our tests on 28 metals, its plasma frequencies missed the measured ones by 13% in the median and were mostly too high, most of all in the magnets Fe and FeSn, at 1.7 and 2.6 times the measured."}, "caution": "Some of these results are doubtful; see the notes after them.", "structure": {"cell": {"a": 4.1, "b": 14.319, "c": 11.402}, "sites": [["Tl", "4c", 0, 0.2558, 0.25], ["Ga", "4c", 0, 0.548, 0.25], ["Sn", "4a", 0, 0, 0], ["Se", "4c", 0, 0.9427, 0.25], ["Se", "8f", 0, 0.3614, 0.5753]], "relaxed_in": "r²SCAN+rVV10", "starting_structure": "a calculated one from the Open Quantum Materials Database"}, "values": {"plasma_frequency_eV": null, "rms_fermi_velocity_1e5_m_per_s": null, "resistivity_times_mean_free_path_1e-16_ohm_m2": null}, "ground_state": {"method": "r²SCAN+rVV10", "program": "dft", "energy_above_hull_meV_per_atom": 76, "magnetic_order": "none"}, "notes_on_the_results": {"notes": ["BoltzTraP2 interpolated the bands from 810 irreducible k-points. The sums over the Fermi surface are at 300 K, without spin–orbit coupling. The plasma frequency is Drude's, unscreened. All electrons are taken to have one mean free path λ, which isn't calculated. Correlations that make electrons heavier are left out. The figures below failed a check, so they are only a guide, and aren't given as values.", "The plasma frequency is 0.21 eV along c, 0.19 along a and 0.12 along b, with a root mean square of 0.18. The root-mean-square velocity is 2.60 × 10⁵ m/s. On their own k-mesh, these sums have 0.005 states per eV and atom at the Fermi level.", "The resistivity times λ is 3300 × 10⁻¹⁶ Ω m² along c, 3900 along a and 8300 along b, with a harmonic mean of 4400. A product of over 999 isn't given as a value, since it is only rough, and the k-mesh's noise can make it far too low.", "With under 0.02 states per eV and atom at the Fermi level the sums are unsure, since the k-meshes may miss or misjudge such small pockets of carriers. The valence and conduction bands overlap by next to nothing, if at all, so the number of carriers depends strongly on the temperature.", "A plasma frequency under 0.2 eV may be mostly the k-mesh's noise.", "The remaining notes are on the crystal's structure and ground state.", "The ground state's bands, in r²SCAN+rVV10, touch or overlap only slightly, and that functional can close a real gap."]}, "run_times": {"this_property": ["r²SCAN+rVV10 single point with band energies, 7 runs (12 atoms, 80 k-points): from 13 s (bands at 66 k-points) to 71 s (bands at 810 k-points) on 16 vCPUs (Intel Xeon), summing to 4.3 min.", "BoltzTraP2, band interpolation and Boltzmann transport, 4 runs (12 atoms, 3 bands): from 2 s (66 irreducible k-points) to 4 s (810 irreducible k-points) on 4 vCPUs (Intel Xeon), summing to 10 s.", "Together these used 70 vCPU-minutes."]}}